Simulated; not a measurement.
{"formula": "As", "space_group": "R-3m", "property": "surface energy and work function", "of": {"face": "(0 1 -1 2)", "termination": "As, with As at 0.27 Å beneath it as cut"}, "method": {"name": "r²SCAN+rVV10 on a slab", "program": "our DFT code", "known_error": "In our r²SCAN tests, work functions were 0.2 eV too low on average and up to 0.7 (37 faces of 16 crystals), and five elements' mean surface energies within 21% of measurement; compounds' are untested."}, "notes": ["The surface stress is rough: in our test on one face of a metal, it went from 0.8 to 1.9 N/m with the mesh and the thickness.", "Layers, chains or molecules can stay where the learned potential left them, with forces under the limit, so the outer atoms' moves are unsure.", "The cut breaks 6.3 As–As (2.52 Å) bonds per nm², for the two new faces together.", "The slab is bare and stoichiometric. A learned potential (PET-OMat) chose its cut and starting positions, from which r²SCAN+rVV10 relaxed it. A reconstruction may have been missed, and no other thickness was tried."], "caution": "Some of these results are doubtful; see the notes after them.", "structure": {"cell": {"a": 3.76, "c": 10.75}, "sites": [["As", "6c", 0, 0, 0.2259]], "relaxed_in": "r²SCAN+rVV10", "starting_structure": "a measured one from the Crystallography Open Database", "slab": {"atoms": 12, "thickness_A": 16.7, "surface_cell": {"a": 3.76, "b": 4.19, "gamma": 90.0}}}, "values": {"surface_energy_J_per_m2": 0.39, "work_function_eV": 4.34, "tensile_surface_stress_averaged_over_directions_N_per_m": -0.3, "outer_atoms_move_out_from_slab_middle_A": {"As": -0.3}}, "measured": ["The measured work function is 4.72 eV, from the energies of photoelectrons, on a crystalline evaporated film (Apker et al., Physical Review, 1949).", "A measured value depends on the face, and on how clean and flat the surface was.", "Measured on As (R-3m): work function 3.75 eV (flagged relatively uncertain, photoemission).", "Measured on As (R-3m): work function 3.75 eV (photoelectric).", "Measured on As (R-3m): work function 4.8 eV."], "ground_state": {"method": "r²SCAN+rVV10", "program": "our DFT code", "energy_above_hull_meV_per_atom": 0, "magnetic_order": "none"}, "repeats": [{"of": "a slab", "report": ["VASP repeated this slab, with its atoms where our DFT code left them. Its figures, with our DFT code's in brackets, are: surface energy 0.38 J/m² (0.39 J/m²); surface stress -0.3 N/m (-0.3 N/m); work function 4.35 eV (4.34 eV).", "Its runs were for 2 slabs together."]}], "notes_on_the_results": {"notes": ["Relaxing moves As atoms by up to 1.0 Å, so the values are of a face that has rearranged, and may no longer end as it was cut."]}, "run_times": {"this_property": ["The learned potential PET-OMat, first guess at the structure, which DFT may not use (2 atoms): 9 s on 4 vCPUs (Intel Xeon).", "The learned potential PET-OMat, screening and relaxations of candidate slabs, 3 runs (at most 112 atoms): from 40 s (1 face) to 2.1 min (12 faces) on 16 vCPUs (AMD EPYC), summing to 3.9 min.", "Our DFT code, r²SCAN+rVV10 relaxation in a fixed cell, 3 runs (cell with vacuum): from 8 s (10 atoms, 100 k-points, 4 steps) to 54 s (26 atoms, 40 k-points, 6 steps) on 16 vCPUs (AMD EPYC), summing to 81 s.", "Our DFT code, r²SCAN+rVV10 single point, 3 runs: from 14 s (2 atoms, 4,275 k-points) to 39 s (2 atoms, 4,680 k-points) on 4 vCPUs (AMD EPYC), summing to 72 s.", "Our DFT code, r²SCAN+rVV10 single point, 3 runs: from 14 s (2 atoms, 4,770 k-points) to 38 s (26 atoms, 90 k-points, cell with vacuum) on 16 vCPUs, summing to 78 s.", "Together these used 1.8 vCPU-hours.", "These runs were for 3 cuts of its faces together."]}}